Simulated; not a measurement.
{"formula": "Ag4In2Ga", "space_group": "P3m1", "property": "electric field gradients and quadrupole couplings", "method": {"name": "r²SCAN", "program": "dft", "known_error": "In our tests on 74 crystals, 83 quadrupole couplings of various elements lay typically 10% from the measured ones, and within 25% four times in five, though small ones can be far off."}, "notes": ["The gradients are for atoms at rest. Vzz is the tensor's principal value of largest size. A coupling is the size of eQVzz/h, for the isotope's tabulated quadrupole moment Q (Stone, IAEA, INDC(NDS)-0833, 2021). A site's number counts its element's sites in the structure's order.", "Spin–orbit coupling is left out, which can move the gradients at and beside In. In our tests it moved some heavy elements' by next to nothing, and Bi's in Bi₂Se₃ by over half."], "values": {"sites": {"Ag1": {"Vzz_1e21_V_per_m2": -0.79, "asymmetry": 0.0}, "Ag2": {"Vzz_1e21_V_per_m2": -2.14, "asymmetry": 0.0}, "Ag3": {"Vzz_1e21_V_per_m2": -0.74, "asymmetry": 0.0}, "Ag4": {"Vzz_1e21_V_per_m2": null}, "In1": {"Vzz_1e21_V_per_m2": -5.84, "asymmetry": 0.0, "isotope": "115In", "quadrupole_coupling_size_MHz": 109, "highest_NQR_line_MHz": 18.2}, "In2": {"Vzz_1e21_V_per_m2": -5.55, "asymmetry": 0.0, "isotope": "115In", "quadrupole_coupling_size_MHz": 104, "highest_NQR_line_MHz": 17.3}, "Ga": {"Vzz_1e21_V_per_m2": -6.55, "asymmetry": 0.0, "Vzz_axis": "along c", "isotope": "69Ga", "quadrupole_coupling_size_MHz": 27.1, "highest_NQR_line_MHz": 13.5}}}, "structure": {"cell": {"a": 3.111, "c": 15.944}, "sites": [["Ag", "1a", 0, 0, 0], ["Ag", "1a", 0, 0, 0.2607], ["Ag", "1b", "1/3", "2/3", 0.4018], ["Ag", "1b", "1/3", "2/3", 0.6996], ["In", "1c", "2/3", "1/3", 0.5502], ["In", "1c", "2/3", "1/3", 0.8494], ["Ga", "1c", "2/3", "1/3", 0.1311]], "relaxed_in": "r²SCAN", "starting_structure": "a calculated one from the Alexandria database"}, "ground_state": {"method": "r²SCAN", "program": "dft", "energy_above_hull_meV_per_atom": 82, "magnetic_order": "none"}, "notes_on_the_results": {"notes": ["In 10²¹ V/m², Vzz comes out as +0.43 (asymmetry 0.00) at Ag4. That isn't given as a value, since it changes much with the k-points.", "By Löwdin's projections, Ga's p orbital along the axis of Vzz holds 0.96 electrons, and the two across it 0.67 each on average. These counts move charge from anions to cations, so they compare only between sites with like neighbours, and to about 0.03 electron. In our tests such counts followed large changes of a gradient, but not always those of about 10%.", "At Ag1, Ag2, Ag3, In1 and In2, a coarser mesh of k-points may change the gradient by up to a quarter, or by 0.04 × 10²¹ V/m² where it is small."]}, "run_times": {"this_property": ["r²SCAN single point with electric field gradients (7 atoms, 3,528 k-points): 27 s on 16 vCPUs (AMD EPYC).", "r²SCAN single point with electric field gradients (7 atoms, 1,600 k-points): 42 s on 4 vCPUs (AMD EPYC).", "r²SCAN single point (7 atoms, 729 k-points): 29 s on 4 vCPUs (AMD EPYC).", "Together these used 12 vCPU-minutes."]}}